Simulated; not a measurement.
{"formula": "VRu", "space_group": "Pm-3m", "property": "magnetic ordering temperature, exchange couplings and magnons", "method": {"name": "r²SCAN linear response, with a classical Monte Carlo", "program": "The DFT code and UppASD 6.0.2"}, "notes": ["The spins are turned slightly, with all the electrons free to relax, and the energy is mapped on E = −Σ J e·e over pairs of unit vectors, so a positive J favours parallel spins.", "The Curie–Weiss temperature is much rougher than an ordering temperature, and can have the wrong sign where couplings compete.", "A coupling's neighbours are the number of such pairs that an atom of its first site has, on average.", "The remaining notes are on the crystal's structure and ground state.", "A real form can lie above another if it is made at high pressure or temperature. DFT can also misrank two forms, as r²SCAN puts rutile above anatase, and hcp Co above bcc.", "r²SCAN can give a metal moments that are too large, or that the real one lacks, and can choose the wrong order."], "caution": "Some of these results are doubtful; see the notes after them.", "structure": {"cell": {"a": 2.997}, "sites": [["V", "1a", 0, 0, 0], ["Ru", "1b", 0.5, 0.5, 0.5]], "relaxed_in": "r²SCAN", "starting_structure": "a calculated one from the Materials Project"}, "values": {"curie_temperature_K": 465, "mean_field_temperature_K": 530, "curie_weiss_temperature_K": 530, "model_keeps_the_order": true, "magnon_bandwidth_meV": 731, "spin_wave_stiffness_meV_Å2": 1560, "exchange_stiffness_pJ_per_m": 19, "mean_spins_with_what_they_induce_μB": {"V": 0.8}, "chief_couplings": [{"pair": "V–V", "distance_Å": 3.0, "neighbours": 6, "J_meV": 16.3}, {"pair": "V–V", "distance_Å": 4.24, "neighbours": 12, "J_meV": -2.4}, {"pair": "V–V", "distance_Å": 5.19, "neighbours": 8, "J_meV": 5.0}, {"pair": "V–V", "distance_Å": 5.99, "neighbours": 6, "J_meV": -1.6}, {"pair": "V–V", "distance_Å": 7.34, "neighbours": 24, "J_meV": 0.8}, {"pair": "V–V", "distance_Å": 8.48, "neighbours": 12, "J_meV": 0.7}, {"pair": "V–V", "distance_Å": 10.38, "neighbours": 8, "J_meV": 1.1}]}, "ground_state": {"method": "r²SCAN", "program": "dft", "energy_above_hull_meV_per_atom": 16, "magnetic_order": "ferromagnetic"}, "notes_on_the_results": {"notes": ["In this calculation it is a metal. The moment on Ru (0.15 μB) counts as induced, and not as a spin. Induced moments are by Hirshfeld's partitioning.", "All of one atom's couplings add up to: V +137 meV. The model fades them out between 12 and 24 Å, and each sum is of the faded ones, though the chief couplings are given whole.", "In the model this order is stable against every small turn, so no spiral, canting or other order lies lower.", "Moments this small change their size as they turn, which the model leaves out, so the temperatures may be wrong by a factor of two or more. Couplings that oppose this order cancel 33% of those that favour it. The Monte Carlo's figure is sensitive to errors in that share.", "The magnons are from linear spin-wave theory without anisotropy. The higher magnons would be broadened by the electrons' spin flips. The model holds these small moments at a fixed size, so its magnons may be far off.", "The response is on a k-mesh of 8,788 points, with a smearing of 0.1 eV.", "A metal's distant couplings converge slowly. In our test on 142 metals of up to 16 atoms, by the force theorem, a k-mesh 1.5 times as fine, with the couplings faded out by 36 Å, changed the mean-field temperature by a median 1%. It changed those stiffnesses and magnon speeds that we would give as values by a median 3%, and one in ten by over 14%, and it reversed the order's stability against small turns in 9 of the metals.", "The remaining notes are on the crystal's structure and ground state.", "Another structure of this formula, one from OQMD in space group Pmma, lies 6 meV per atom below the crystal."]}, "run_times": {"this_property": ["r²SCAN single point (2 atoms, 9×9×9 k-mesh, spin-polarised, light settings): 5 s on 4 vCPUs (AMD EPYC).", "r²SCAN single point with exchange couplings (2 atoms, 8,788 k-points, spin-polarised): 7.0 min on 4 vCPUs (Intel Xeon).", "UppASD, classical Heisenberg Monte Carlo temperature scan with the model's ground state and spin waves (1 spin and 1,054 couplings per cell, supercells of some thousands of spins): 7.7 min on 4 vCPUs (AMD EPYC).", "Together these used 59 vCPU-minutes."]}}